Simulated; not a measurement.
{"formula": "Pb2InNpCl8", "space_group": "P2/m", "property": "magnetic ordering temperature, exchange couplings and magnons", "method": {"name": "r²SCAN+U (U = 1 eV on Np) fit to collinear orders' energies, with a classical Monte Carlo", "program": "The DFT code and UppASD 6.0.2", "known_error": "Our tests had too few crystals with such spins to give its error."}, "notes": ["These values belong to the calculated collinear order, which may well not be the real one, and another order would have others.", "The couplings are from the energies of collinear orders, with the relaxed crystal held. 12 runs were made, in cells of up to 24 atoms. The k-meshes have 12 to 16 points.", "The Curie–Weiss temperature is much rougher than an ordering temperature, and can have the wrong sign where couplings compete.", "With the same couplings, quantum spins S would have mean-field and Curie–Weiss temperatures (S + 1)/S times as large as these classical ones.", "With a U the couplings and magnons may still be too strong. Classical spins order too low, which can hide that in the temperature.", "The remaining notes are on the crystal's structure and ground state.", "The ground state's moments on neptunium are the spins alone, without the orbital moments that spin–orbit coupling brings. The real moments on neptunium, and their order, may be quite different, or they may vanish.", "With spin–orbit coupling a gap in r²SCAN+U is usually too narrow, so it needn't be nearer the real one than the gap without.", "r²SCAN+U can choose the wrong magnetic order, or give one to a crystal that really has none."], "caution": "Some of these results are doubtful; see the notes after them.", "structure": {"cell": {"a": 6.679, "b": 8.94, "c": 6.703, "beta": 90.56}, "sites": [["Pb", "2i", 0, 0.2455, 0], ["In", "1g", 0.5, 0, 0.5], ["Np", "1h", 0.5, 0.5, 0.5], ["Cl", "2m", 0.2307, 0, 0.8718], ["Cl", "2n", 0.255, 0.5, 0.834], ["Cl", "4o", 0.2535, 0.2788, 0.3518]], "relaxed_in": "r²SCAN+U (U = 1 eV on Np)", "starting_structure": "a calculated one from the Alexandria database"}, "values": {"curie_temperature_K": null}, "ground_state": {"method": "r²SCAN+U", "program": "dft", "energy_above_hull_meV_per_atom": 67, "magnetic_order": "ferromagnetic", "kind_of_order_is_decided_in_this_method": false}, "notes_on_the_results": {"notes": ["The fit is too poor for any of the figures below to be given as a value. Such a misfit comes from couplings of more than two spins, from orbitals that are filled differently in different orders, or from longer couplings than could be fitted.", "They are fitted to E = −Σ J e·e over pairs of unit vectors, so a positive J favours parallel spins. There are 3 couplings, out to 8.9 Å, which take in those of longer bonds. Of the couplings, 2 are too small to tell from none, and taken as none. The fit misses the energies by 0.04 meV per spin, where those energies span 0.12 meV per spin. The spins are Np 4.0 μB, by the orders' net moments. Spin–orbit coupling is left out, and the functional describes the f moments of Np badly, so what follows may be far from the truth.", "The chief couplings in meV, each with the first atom's number of such neighbours: Np–Np +0.03 (2 at 6.68 Å).", "All of one atom's couplings add up to: Np +0.06 meV.", "In the model this order is stable against every small turn, so no spiral, canting or other order lies lower.", "In a classical Monte Carlo (UppASD) it orders at 0.01 K, against 0.24 K in mean field. Its couplings of over a twentieth of the strongest join the spins only into chains. The Monte Carlo's figure then rests on what little holds the order together, and on the shape of the sample that was simulated, so it isn't given as a value. Whether and where the real crystal orders would also depend on quantum fluctuations and on the anisotropy, which is left out. The Curie–Weiss temperature is +0.24 K for these classical spins.", "Magnons, by UppASD's linear spin-wave theory without anisotropy: their band is 0.06 meV wide, and some spins twist almost freely, at least in one direction, so no stiffness is given for the long waves.", "The remaining notes are on the crystal's structure and ground state.", "The magnetic order is undecided, since the lowest states are too close to rank with confidence."]}, "run_times": {"this_property": ["r²SCAN+U single point, 4 runs (24 atoms, 16 k-points, spin-polarised): 18 to 68 s each on 16 vCPUs, summing to 2.2 min.", "r²SCAN+U single point, 8 runs (24 atoms, 12 k-points, spin-polarised): 93 s to 4.0 min each on 4 vCPUs (Intel Xeon), summing to 21 min.", "UppASD, classical Heisenberg Monte Carlo temperature scan with the model's ground state and spin waves (1 spin and 1 coupling per cell, supercells of some thousands of spins): 24 s on 16 vCPUs (AMD EPYC).", "Together these used 2.1 vCPU-hours."]}}